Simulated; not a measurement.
{"formula": "YMn2Al2C", "space_group": "P4/mmm", "property": "Bader charges", "method": {"name": "r²SCAN, with Bader's analysis of the density", "program": "our DFT code", "known_error": "In our tests on over 100 crystals, our DFT code's and VASP's mean charges of an element differed by 0.01 e in the median, and by about 0.3 e at most, in perchlorates, where our DFT code's match a calculation with all the electrons."}, "notes": ["A Bader charge is not an oxidation state: in a salt it's usually smaller, and in an alloy it also counts how the atoms share the space.", "Our own script averages the atoms' charges, and gives any maximum of the density on a bond between two like atoms of a non-metal or metalloid to those atoms.", "Electrons between the atoms, as in an electride, count as an atom's unless the density has a maximum there.", "The remaining notes are on the crystal's structure and ground state.", "r²SCAN can give a metal moments that are too large, or that the real one lacks, and can choose the wrong order."], "caution": "Some of these results are doubtful; see the notes after them.", "values": {"mean_charges_e": {"Y": 1.61, "Mn": -0.15, "Al": null, "C": -1.46}, "mean_basin_volumes_Å3": {"Y": 15.8, "Mn": 15.0, "Al": 15.3, "C": 12.5}, "electrons_outside_the_atoms_per_formula_unit": null}, "structure": {"cell": {"a": 4.021, "c": 5.651}, "sites": [["Y", "1a", 0, 0, 0], ["Mn", "2e", 0, 0.5, 0.5], ["Al", "2h", 0.5, 0.5, 0.2234], ["C", "1b", 0, 0, 0.5]], "relaxed_in": "r²SCAN", "starting_structure": "a calculated one from the Alexandria database"}, "ground_state": {"method": "r²SCAN", "program": "our DFT code", "energy_above_hull_meV_per_atom": 101, "magnetic_order": "antiferromagnetic"}, "notes_on_the_results": {"notes": ["The density has maxima away from the nuclei, whose 0.46 electrons per formula unit belong to no atom.", "Some are so faint that a small change of the density could remove them. Al has +0.31 e with them and about +0.08 without, so its charge is not settled.", "The basins leave out 3% of the cell, where the density is under 0.001 electrons per bohr³ or belongs to no atom."]}, "run_times": {"this_property": ["Our DFT code, r²SCAN single point with Bader charges (12 atoms, 432 k-points, spin-polarised): 21 s on 16 vCPUs (AMD EPYC)."]}}